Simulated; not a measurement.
{"formula": "Sr2Au5Al3", "space_group": "Ibam", "property": "electric field gradients and quadrupole couplings", "method": {"name": "r²SCAN", "program": "dft", "known_error": "These runs use's own PAW data, which differ from the ground state's."}, "notes": ["The gradients are for atoms at rest. Vzz is the tensor's principal value of largest size. A coupling is the size of eQVzz/h, for the isotope's tabulated quadrupole moment Q (Stone, IAEA, INDC(NDS)-0833, 2021). A site's number counts its element's sites in the structure's order.", "Spin–orbit coupling is left out, which can move the gradients at and beside Au. In our tests it moved some heavy elements' by next to nothing, and Bi's in Bi₂Se₃ by over half."], "caution": "Some of these results are doubtful; see the notes after them.", "values": {"sites": {"Sr": {"Vzz_1e21_V_per_m2": 1.06, "asymmetry": 0.41, "isotope": "87Sr", "quadrupole_coupling_size_MHz": 7.81, "highest_NQR_line_MHz": 1.28}, "Au1": {"Vzz_1e21_V_per_m2": 19.2, "asymmetry": 0.14, "Vzz_axis": "along a", "isotope": "197Au", "quadrupole_coupling_size_MHz": 254, "highest_NQR_line_MHz": 128}, "Au2": {"Vzz_1e21_V_per_m2": 8.13, "asymmetry": 0.71, "Vzz_axis": "along a", "isotope": "197Au", "quadrupole_coupling_size_MHz": 108, "highest_NQR_line_MHz": 58.1}, "Au3": {"Vzz_1e21_V_per_m2": -16.2, "asymmetry": 0.9, "Vzz_axis": "towards a neighbouring Al", "isotope": "197Au", "quadrupole_coupling_size_MHz": 215, "highest_NQR_line_MHz": 121}, "Al1": {"Vzz_1e21_V_per_m2": -1.54, "asymmetry": 0.29, "isotope": "27Al", "quadrupole_coupling_size_MHz": 5.45, "highest_NQR_line_MHz": 1.61}, "Al2": {"Vzz_1e21_V_per_m2": -0.71, "asymmetry": 0.65, "isotope": "27Al", "quadrupole_coupling_size_MHz": 2.53, "highest_NQR_line_MHz": 0.709}}}, "structure": {"cell": {"a": 10.651, "b": 12.663, "c": 6.397}, "sites": [["Sr", "8j", 0.2352, 0.1341, 0], ["Au", "4a", 0, 0, 0.25], ["Au", "8g", 0, 0.2667, 0.25], ["Au", "8j", 0.1597, 0.4004, 0], ["Al", "4b", 0.5, 0, 0.25], ["Al", "8j", 0.1054, 0.8666, 0]], "relaxed_in": "r²SCAN", "starting_structure": "a calculated one from the Alexandria database"}, "ground_state": {"method": "r²SCAN", "program": "dft", "energy_above_hull_meV_per_atom": 48, "magnetic_order": "none"}, "notes_on_the_results": {"notes": ["At Au2, a coarser mesh of k-points changes the gradient by 10%.", "By Löwdin's projections in the DFT code, Au1's d orbitals hold 9.62 electrons, and dxy + dx²−y² − (dxz + dyz)/2 − dz² is −0.03, with z along the axis of Vzz; Au2's d orbitals hold 9.66 electrons, and dxy + dx²−y² − (dxz + dyz)/2 − dz² is −0.02, with z along the axis of Vzz; Au3's d orbitals hold 9.63 electrons, and dxy + dx²−y² − (dxz + dyz)/2 − dz² is +0.06, with z along the axis of Vzz. These counts move charge from anions to cations, so they compare only between sites with like neighbours, and to about 0.03 electron. A positive imbalance makes Vzz more positive, but uneven p orbitals, which aren't counted, often outweigh it.", "The gradient at Au1, Au2 and Au3 is less sure than the known error says. Those of linear gold(I) were 11 to 38% too small, and those of square-planar gold(III) up to 1.9 mm/s off, most of all where the measured one is near zero.", "At Sr, Al1 and Al2, a coarser mesh of k-points may change the gradient by up to a quarter, or by 0.04 × 10²¹ V/m² where it is small.", "Where the asymmetry is near 1, Vzz's sign and axis say little."]}, "run_times": {"this_property": ["r²SCAN single point with electric field gradients (20 atoms, 500 k-points): 3.3 min on 4 vCPUs (Intel Xeon).", "r²SCAN single point with electric field gradients on a coarser k-mesh as a check (20 atoms, 256 k-points): 2.9 min on 4 vCPUs (Intel Xeon).", "r²SCAN single point (20 atoms, 256 k-points): 15 s on 16 vCPUs (AMD EPYC).", "Together these used 29 vCPU-minutes."]}}